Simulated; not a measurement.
{"formula": "Mg2Mn3O8", "space_group": "R-3m", "property": "dielectric response", "method": {"name": "r²SCAN+U (U = 1.7 eV on Mn) finite displacements for the vibrations and the Born charges, by forces and Berry phases, and HSE06 perturbation theory for the electronic permittivity, at 0 K, in its magnetic order", "program": "dft", "known_error": "In our tests of this method on magnetic insulators in which HSE06 gave a value, most of them with a U, the electronic permittivity was typically 5% from the measured one (12 crystals, whose mean errors reached 10%), and the static one typically 7% (15, many measured at room temperature, whose mean errors reached 21%)."}, "notes": ["Perturbation theory here doesn't take r²SCAN with spin, so the electronic permittivity is HSE06's, on the same structure.", "The indices and the reflectance, at normal incidence, hold well below the gap and above the vibrations, and the polarisability is by Clausius and Mossotti's relation. A single permittivity is a mean over directions, and the single index and the reflectance follow from the mean electronic permittivity. The principal indices are listed lowest first, and the birefringence is their spread.", "Tensors have x along a and y in the plane of a and b, and a Born tensor is that of the atom at its site's listed position, with a row for each direction of the field. An element's sites are numbered in the structure's order.", "The listed frequencies are harmonic, at Γ and transverse, with each degenerate set given once. Stability away from Γ wasn't calculated.", "The remaining notes are on the crystal's structure and ground state.", "In our tests on oxides, the gap in r²SCAN with a U missed measured ones by 0.5 eV on average, and was about as often too wide as too narrow.", "r²SCAN+U can choose the wrong magnetic order, or give one to a crystal that really has none."], "values": {"static_permittivity": 13.0, "electronic_permittivity": 5.1, "ionic_permittivity": 7.93, "refractive_index": 2.26, "principal_refractive_indices": [1.915, 2.411, 2.411], "birefringence": 0.496, "reflectance_below_the_gap": 0.149, "electronic_polarisability_Å3_per_formula_unit": 18.2, "static_permittivity_tensor": [[15.1, 0, 0], [0, 15.1, 0], [0, 0, 8.95]], "electronic_permittivity_tensor": [[5.81, 0, 0], [0, 5.81, 0], [0, 0, 3.67]], "born_charges_e": [{"site": "Mg", "mean": 2.29, "tensor": [[1.89, 0, 0], [0, 1.89, 0], [0, 0, 3.1]]}, {"site": "Mn", "mean": 3.95, "tensor": [[3.77, 0, 0], [0, 6.4, 1.29], [0, 0.63, 1.67]]}, {"site": "O1", "mean": -2.11, "tensor": [[-2.8, 0, 0], [0, -2.8, 0], [0, 0, -0.73]]}, {"site": "O2", "mean": -2.03, "tensor": [[-1.83, -0.7, -0.43], [-0.7, -2.64, 0.25], [-0.43, 0.25, -1.62]]}], "infrared_active_frequencies_cm-1": [228, 276, 316, 383, 392, 419, 470, 529, 546, 597, 618, 649], "permittivity_that_each_adds": [0.24, 0.07, 1.42, 0.76, 0.79, 0.08, 3.97, 0.12, 0.02, 0.23, 0.02, 0.22], "other_optical_frequencies_cm-1": [205, 288, 307, 344, 434, 454, 492, 510, 528, 562, 648, 696], "highest_polar_longitudinal_frequency_cm-1": 739}, "structure": {"cell": {"a": 5.651, "c": 14.318}, "sites": [["Mg", "6c", 0, 0, 0.3511], ["Mn", "9d", 0.5, 0, 0.5], ["O", "6c", 0, 0, 0.0986], ["O", "18h", 0.1539, 0.8461, 0.2412]], "relaxed_in": "r²SCAN+U (U = 1.7 eV on Mn)", "starting_structure": "a guess, made by putting other elements into another crystal's structure, and relaxing or resizing it with learned potentials"}, "ground_state": {"method": "r²SCAN+U", "program": "dft", "energy_above_hull_meV_per_atom": 0, "magnetic_order": "ferromagnetic"}, "notes_on_the_results": {"notes": ["Of the 7.93 that the ions add to the mean permittivity, 3.97 comes from the vibration at 470 cm⁻¹ (kinetic energy 75% O and 25% Mn), 1.42 from that at 316 cm⁻¹ (80% Mg and 13% O) and 0.79 from that at 392 cm⁻¹ (74% Mn, 15% O and 11% Mg). The lowest vibration that adds 0.1 or more is at 228 cm⁻¹ (54% Mn, 26% O and 20% Mg), and adds 0.24. The polar vibrations' mean frequency, weighted by what each adds and taken over inverse squares, is 398 cm⁻¹.", "The lowest optical vibration's kinetic energy is 81% Mn and 19% O, and the highest one's 99% O.", "The structure's symmetry forbids piezoelectricity.", "For comparison, the crystal was relaxed again and calculated wholly in PBEsol, with a U of 3.9 eV on Mn. Its volume there is 0.5% larger. Its gap on the k-mesh is then 1.72 eV. That gives a mean electronic permittivity of 5.97 and a static one of 13.1, with the lowest vibration at 198 cm⁻¹. That relaxation, and any run in PBEsol with phonons or Berry phases, count in this record's times, but not in its values."]}, "run_times": {"this_property": ["r²SCAN+U finite-difference Γ-point phonons with their ground state (13 atoms, 5×5×5 k-mesh, spin-polarised): 2.2 min on 16 vCPUs (Intel Xeon).", "r²SCAN+U single point with Berry-phase polarisation, 8 runs (13 atoms, 5×5×5 k-mesh, spin-polarised): 11 to 36 s each on 4 vCPUs (Intel Xeon), summing to 3.7 min.", "r²SCAN+U single point with Berry-phase polarisation, 3 runs (13 atoms, 5×5×5 k-mesh, spin-polarised): 14 to 19 s each on 16 vCPUs (Intel Xeon), summing to 48 s.", "HSE06 single point (13 atoms, 50 k-points, spin-polarised): 24 s on 16 vCPUs (Intel Xeon).", "HSE06 DFPT permittivity and Born charges with their ground state (13 atoms, 50 k-points, further k-points of its own for the field's response, spin-polarised): 6.0 min on 16 vCPUs (Intel Xeon).", "PBEsol+U single point, 2 runs (13 atoms, spin-polarised): 7 s (4×4×4 k-mesh) and 21 s (7×7×7 k-mesh) on 4 vCPUs (Intel Xeon).", "PBEsol+U relaxation (13 atoms, 4×4×4 k-mesh, spin-polarised, 5 steps): 12 s on 4 vCPUs (Intel Xeon).", "PBEsol+U single point with band energies (13 atoms, 7×7×7 k-mesh, bands at 63 k-points, spin-polarised): 10 s on 16 vCPUs (Intel Xeon).", "PBEsol+U single point with band energies, 2 runs (13 atoms, 7×7×7 k-mesh, spin-polarised): 22 s (bands at 19 k-points) and 23 s (bands at 52 k-points) on 4 vCPUs (Intel Xeon).", "PBEsol+U DFPT Γ-point phonons, permittivity and Born charges with their ground state (13 atoms, 5×5×5 k-mesh, further k-points of its own for the field's response, spin-polarised): 74 s on 16 vCPUs (Intel Xeon).", "Together these used 3.2 vCPU-hours."]}}